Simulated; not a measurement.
{"formula": "Cs2HgCl", "space_group": "Cmcm", "property": "orbital make-up of the electronic states", "method": {"name": "r²SCAN+rVV10, with Löwdin's projections of the states", "program": "our DFT code", "known_error": "In our tests on 61 crystals, our DFT code and VASP agreed within 0.05 eV on a centre and 1 point on a share nine times in ten, but another choice of orbitals often changes a share by 10 to 60% of itself, and typically moves a centre by 0.1 eV, or by 0.3 for an early metal's d and 0.7 for a metal's p."}, "notes": ["Our DFT code projects the states on free atoms' orbitals, made orthogonal by Löwdin's method, and our own script averages over energy, so counts and shares are approximate.", "A shell's centre is the mean energy of the middle 80% of its filled states, over all its element's atoms, and its marks are the means around their 10% and 90% points. Its count includes its share of the bonds, so a formally empty shell has one too.", "Energies are from the Fermi level, and states are counted down to −17 eV. A shell may have gaps between its marks, so its centre is a mean and needn't be a level. Weight in a distant band can pull a mark far out, and the centre too.", "Densities of states are of both spins, and are converged to about 5%, except beside narrow peaks and in dips. Those at the Fermi level are averaged over about 0.1 eV, so beside a steep edge they take in its tail.", "The empty d shell of Cs isn't projected on, though those of Ca, Sr and Ba are. So the other atoms' figures take in part of that weight, and can read up to about a fifth higher than they would beside one of those three.", "These states are calculated without spin–orbit coupling, which would split Cs 5p and Hg 5d."], "caution": "Some of these results are doubtful; see the notes after them.", "structure": {"cell": {"a": 5.014, "b": 28.802, "c": 4.981}, "sites": [["Cs", "4c", 0, 0.0744, 0.25], ["Cs", "4c", 0, 0.3122, 0.25], ["Hg", "4c", 0, 0.4717, 0.25], ["Cl", "4c", 0, 0.1941, 0.25]], "relaxed_in": "r²SCAN+rVV10", "starting_structure": "a calculated one from the Alexandria database"}, "values": {"filled_shells": {"Cs 5p": {"electrons_per_atom": 6.0, "centre_eV": -10.75, "lower_mark_eV": -11.0, "upper_mark_eV": -10.5}, "Hg 5d": {"electrons_per_atom": 10.0, "centre_eV": -7.78, "lower_mark_eV": -8.3, "upper_mark_eV": -7.3}, "Cl 3p": {"electrons_per_atom": 5.8, "centre_eV": -5.15, "lower_mark_eV": -5.4, "upper_mark_eV": -5.0}}, "states_at_the_fermi_level_per_eV_per_atom": 0.6, "mean_states_per_eV_per_atom_in_ranges_from_the_fermi_level": {"−1.5 to 0 eV": 0.17, "−0.3 to 0 eV": 0.37, "0 to 0.3 eV": 0.51, "0 to 1.5 eV": 0.61}, "shares_at_the_fermi_level_percent": {"Cl 3p": 1, "the rest": 99}, "states_at_the_fermi_level_per_eV_per_atom_of_its_element": {"Hg 5d": 0.004, "Cl 3p": 0.015}}, "ground_state": {"method": "r²SCAN+rVV10", "program": "our DFT code", "energy_above_hull_meV_per_atom": 56, "magnetic_order": "none"}, "notes_on_the_results": {"notes": ["Within 1.5 eV of the Fermi level the density of states, per eV and atom and averaged over about 0.1 eV, is highest (1.01) at +1.45 eV. Unaveraged, it is under 0.002, as in a gap or a very light band, from about −2.54 to −1.04 eV.", "The rest of the states lies in shells that aren't named, such as most elements' outer s, or in no orbital, as between the atoms. At the Fermi level it is so large that the named shells are a poor description. Most metals' empty p shells aren't projected on, so their neighbours' counts and shares take in part of that weight."]}, "run_times": {"this_property": ["Our DFT code, r²SCAN+rVV10 single point with density of states (8 atoms, 7×7×7 k-mesh, 13×13×13 k-mesh for the density of states): 61 s on 16 vCPUs (Intel Xeon)."]}}